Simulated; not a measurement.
{"defect": "Si in place of Hf", "place": "3.2 Å from the electrode's outer plane at interface 1, in the amorphous HfO₂", "stack": "amorphous HfO₂ between Pt(111) electrodes", "series": ["Si in place of the oxide's cation, in a stack of amorphous HfO₂ between Pt(111) electrodes, by its depth", "Impurities in place of the oxide's cation at interface 1, in a stack of amorphous HfO₂ between Pt(111) electrodes, by the element", "Si in place of the oxide's cation at the interface, for amorphous HfO₂ between electrodes, by the electrode"], "model": "The clean cell has 213 atoms and an area of 101 Å², with sides of 10.0 and 10.0 Å. It repeats the electrode and the oxide with no vacuum, so it's a shorted capacitor with two interfaces, whose outer planes of metal are 19.1 Å apart. The electrode is 5 atomic planes of fcc Pt(111). It has r²SCAN's lattice. The oxide has its exact formula, with no further oxygen for the electrode. So thin a glass lies partly in layers along the electrodes. The learned potential PET-MAD melted the oxide and cooled it over 19 ps to its bulk's density, with springs that kept the electrode whole and the layers from mixing. r²SCAN took the lowest of 3 such stacks, tried 28 local disturbances on it (none of the last round lowered it by over 0.06 eV), and relaxed its atoms and period. It is one model, and a real interface has many structures. A barrier comes from a straight line through the oxide's inner potentials, extended towards the metal, though in a glass they can bend. ", "method": "Plane-wave PAW DFT, with waves that fade out about a cutoff of 510 eV and end at 561, a shifted 2×2×1 k-mesh and 0.2 eV of Gaussian smearing, extrapolated to none. The meta-GGA r²SCAN relaxed all the atoms. The screened hybrid HSE06, the meta-GGA LAK and the GGA PBEsol are single points on its structures. Each functional's last run had a search for lower electronic states, and a free spin unless a note says otherwise. A hybrid gives the oxide the widest gap of these, and is the least suited to the metal. The learned potential PET-MAD relaxed 12 starts at this site. r²SCAN relaxed 3 of the resulting forms. Before r²SCAN's lowest form was chosen, another learned potential relaxed 64 distortions of the best so far, and r²SCAN relaxed 1 of the new forms that it gave. The lattice is the clean stack's. Every formation energy includes r²SCAN's step to a 4×4×1 mesh, which is −0.02 eV. The oxide's band edges are its bulk's in the same functional, lined up by the potential at its inner atoms. A glass's lie in the tails of its bands. The cell is neutral, so any charge on the defect comes from the electrodes, whose Fermi level sets it. Every value is for this cell's 9.9 × 10¹³ defects per cm², with no correction to a lone defect. Inside the oxide that density favours smaller charges, lowers a positive defect's levels and raises a negative one's. No value has vibrations or temperature.", "known_errors": "Against 10 measured barriers for electrons, in stacks with stoichiometric interfaces, HSE06 was 1.34 eV off on average (42% of their size), mostly too low. That failed our check, as it did no better between like cases than predicting no change. Against 8 measured barriers for electrons, in stacks with oxidised interfaces, HSE06 was 0.80 eV off on average (25% of their size), mostly too low. That failed our check, as it did no better between like cases than predicting no change. A defect's shift of the barrier had the measured sign in 9 of 9 cases in HSE06, as a median over sites, though 7 of those medians were under 0.1 eV. No formation energy or size of a shift was checked. Where this model's barriers differ from a real gate's, a defect inside the oxide can take another charge there, and its energy differs by about its charge times that. In r²SCAN, doubling the cell's area (at one k-point) lowered the formation energies of charged defects inside the oxide by 0.07 to 0.21 eV in HfO₂ (four cases, averaging 3.5% of their mean size) and by 0.4 to 0.5 eV in SiO₂ (three, 23%). It moved two in amorphous Al₂O₃ by −0.1 and +0.7 eV, the second of which had rebuilt the small cell's glass, and two at an interface by up to 0.06 eV. A harder search, from other random starts, agreed within 0.02 eV in 22 of 23 sampled cases, and lowered one O vacancy in a glass by 1.4 eV (23%). Both used only PET-MAD. Further starts from another learned potential lowered 5 of 50 cases by over 0.1 eV, by a median of 0.4 eV (19%) and up to 4.8, and the method says whether this case had those. No search annealed, so a lower form can still be missed, above all in a glass.", "notes": ["The barrier's shift is this form's, and not the defect's in general. In r²SCAN another form, in which no atom has left its site, is 0.10 eV higher, and at this cell's density shifts it by +0.20 eV instead of +0.47.", "With a free spin HSE06 makes a false magnet of this electrode (0.46 μB on its average atom), so its values here have no spin.", "With a free spin LAK makes a false magnet of this electrode (0.43 μB on its average atom), so its values here have no spin."], "conventions": "A formation energy exchanges atoms with Si and hcp Hf. A solid element has its r²SCAN structure and no spin, and a hybrid's energy for a metal is a doubtful zero. Edges and peaks count from the Fermi level, and the near atoms' places from the defect, with z rising through the oxide from interface 1 to 2. The barrier runs from the Fermi level to the oxide's conduction edge. The bands' shift fades towards a far electrode because the two are shorted. The barrier's shift follows that of the bands back to the nearer interface, and a positive one raises the electrode's effective work function. A peak is one in the density of Kohn–Sham states on the oxide's atoms near the defect, between −5 and +2.8 eV, and isn't a charge transition level. An orbital of both spins that lay wholly on those atoms would count as two states.", "the_site_in_the_clean_stack_in_r²SCAN": [{"atom": "Hf154", "bonds_angstrom": ["O 2.04", "O 2.04", "O 2.07", "O 2.08", "O 2.13", "O 2.16"], "bader_charge": 2.65}], "formation_energy_eV": {"HSE06": 2.68, "LAK": 2.39, "r²SCAN": 2.61, "PBEsol": 2.4}, "electron_barrier_of_the_clean_interface_eV": {"HSE06": 3.23, "LAK": 2.77, "r²SCAN": 2.7, "PBEsol": 2.36}, "shift_of_that_barrier_eV": {"HSE06": 0.52, "LAK": 0.49, "r²SCAN": 0.47, "PBEsol": 0.43}, "agreement_of_the_functionals": {"formation_energy": "the same sign in all, with a spread of 0.29 eV, or 12% of its mean size", "shift_of_the_barrier": "the same sign in all, with a spread of 0.09 eV, or 19% of its mean size"}, "relaxed_structure": {"r²SCAN": {"bonds_angstrom": {"Si214": {"O76": 1.7, "O128": 1.7, "O86": 1.7, "O115": 1.72, "O77": 1.86}}, "new_bonds_between_host_atoms_angstrom": {"Hf80–O128": 2.37, "O113–Hf205": 2.15, "O115–Hf200": 2.35, "Hf143–O144": 2.81}, "broken_bonds_angstrom": {"Pt62–O115": 3.15, "Hf79–O86": 3.12, "Hf168–O213": 2.91}, "largest_move_of_a_host_atom_angstrom": {"within 5 Å": 1.06, "beyond": 0.16}, "near_atoms_angstrom": {"Si214": [0.0, 0.0, 0.0], "O76": [0.13, 1.46, -0.85], "O128": [0.29, 0.41, 1.63], "O86": [-0.66, -1.36, -0.77], "O115": [1.64, -0.51, -0.1], "O77": [-1.73, 0.52, 0.42], "O113": [0.58, -2.38, 1.42], "Hf200": [1.9, -0.9, 2.2], "Hf193": [-1.93, 2.45, -0.56], "Hf143": [1.25, 2.84, 0.97], "Hf80": [-1.82, 0.42, 2.72], "Pt74": [0.19, 1.33, -3.02], "Pt73": [-0.63, -1.32, -2.98], "Hf180": [-0.22, -3.41, -0.1], "O139": [-0.72, 3.22, 0.89], "Hf79": [-3.55, -0.33, -0.24], "Hf168": [3.23, -1.54, -0.7]}}}, "other_minima_without_the_electronic_search": {"r²SCAN": [{"eV_higher": 0.1, "bonded_to": "four O"}, {"eV_higher": 1.14, "bonded_to": "four O"}]}, "electrons": {"HSE06": {"oxide_edges_nearest_the_defect_in_the_clean_stack_eV": {"valence": -2.31, "conduction": 3.24}, "those_edges_as_the_layer_of_defects_shifts_them_eV": {"valence": -2.01, "conduction": 3.55}, "peaks_that_it_adds_in_that_gap": "none found", "bader_electrons_gained_by_the_electrode": -0.06, "bader_charges": {"Si214": 3.29, "O76": -1.42, "O128": -1.53, "O86": -1.42, "O115": -1.47, "O77": -1.48}, "their_changes_from_the_clean_stack": {"O76": -0.18, "O128": -0.15, "O86": -0.16, "O115": -0.26, "O77": -0.07}, "shift_of_the_oxide's_bands_eV_by_distance_from_that_interface": {"5 Å": 0.29, "8 Å": 0.38, "10 Å": 0.28, "13 Å": 0.23, "15 Å": 0.14}}, "LAK": {"oxide_edges_nearest_the_defect_in_the_clean_stack_eV": {"valence": -1.8, "conduction": 2.78}, "those_edges_as_the_layer_of_defects_shifts_them_eV": {"valence": -1.52, "conduction": 3.06}, "peaks_that_it_adds_in_that_gap": "none found", "bader_electrons_gained_by_the_electrode": -0.04, "bader_charges": {"Si214": 3.34, "O76": -1.45, "O128": -1.54, "O86": -1.44, "O115": -1.48, "O77": -1.48}, "their_changes_from_the_clean_stack": {"O76": -0.19, "O128": -0.16, "O86": -0.17, "O115": -0.25, "O77": -0.08}, "shift_of_the_oxide's_bands_eV_by_distance_from_that_interface": {"5 Å": 0.27, "8 Å": 0.35, "10 Å": 0.26, "13 Å": 0.21, "15 Å": 0.13}}, "r²SCAN": {"oxide_edges_nearest_the_defect_in_the_clean_stack_eV": {"valence": -1.73, "conduction": 2.71}, "those_edges_as_the_layer_of_defects_shifts_them_eV": {"valence": -1.46, "conduction": 2.99}, "peaks_that_it_adds_in_that_gap": "none found", "bader_electrons_gained_by_the_electrode": -0.04, "bader_charges": {"Si214": 3.31, "O76": -1.42, "O128": -1.52, "O86": -1.42, "O115": -1.46, "O77": -1.47}, "their_changes_from_the_clean_stack": {"O76": -0.2, "O128": -0.17, "O86": -0.17, "O115": -0.26, "O77": -0.08}, "spin_on_the_near_atoms_muB": 0.0, "shift_of_the_oxide's_bands_eV_by_distance_from_that_interface": {"5 Å": 0.26, "8 Å": 0.34, "10 Å": 0.25, "13 Å": 0.21, "15 Å": 0.12}}, "PBEsol": {"oxide_edges_nearest_the_defect_in_the_clean_stack_eV": {"valence": -1.51, "conduction": 2.38}, "those_edges_as_the_layer_of_defects_shifts_them_eV": {"valence": -1.26, "conduction": 2.63}, "peaks_that_it_adds_in_that_gap": "none found", "bader_electrons_gained_by_the_electrode": -0.03, "bader_charges": {"Si214": 3.21, "O76": -1.36, "O128": -1.46, "O86": -1.35, "O115": -1.4, "O77": -1.41}, "their_changes_from_the_clean_stack": {"O76": -0.2, "O128": -0.17, "O86": -0.17, "O115": -0.26, "O77": -0.08}, "spin_on_the_near_atoms_muB": 0.0, "shift_of_the_oxide's_bands_eV_by_distance_from_that_interface": {"5 Å": 0.24, "8 Å": 0.32, "10 Å": 0.23, "13 Å": 0.19, "15 Å": 0.11}}}, "run_times": ["search of the defect's forms with the learned potential PET-MAD (213 atoms): 184 s on 16 vCPUs (AMD EPYC).", "relaxation with r²SCAN, 5 runs (213 atoms): 173 to 853 s each on 16 vCPUs (AMD EPYC, AMD EPYC 9755, Intel Xeon 6975P-C).", "single point with r²SCAN, 4 runs (213 atoms): 204 to 1,149 s each on 32 vCPUs (AMD EPYC, Intel Xeon).", "relaxations with a learned potential, and not DFT (213 atoms): 10 s on one shared H100.", "single point with HSE06, 2 runs (213 atoms): 77 to 437 s each on one H200.", "single point with HSE06 (213 atoms): 4,506 s on 32 vCPUs (Intel Xeon).", "single point with LAK (213 atoms): 2,250 s on 32 vCPUs (AMD EPYC).", "single point with LAK, 2 runs (213 atoms): 518 to 1,053 s each on 16 vCPUs (AMD EPYC, AMD EPYC 9755).", "single point with PBEsol, 2 runs (213 atoms): 351 to 1,350 s each on 32 vCPUs (AMD EPYC, Intel Xeon)."]}